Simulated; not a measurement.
{"formula": "Cs2NaUCl6", "space_group": "Fm-3m", "property": "Bader charges", "method": {"name": "r²SCAN+U (U = 1 eV on uranium), with Bader's analysis of the density", "program": "our DFT code", "known_error": "In our tests on over 100 crystals, our DFT code's and VASP's mean charges of an element differed by 0.01 e in the median, and by about 0.3 e at most, in perchlorates, where our DFT code's match a calculation with all the electrons."}, "notes": ["A Bader charge is not an oxidation state: in a salt it's usually smaller, and in an alloy it also counts how the atoms share the space.", "Our own script averages the atoms' charges, and gives any maximum of the density on a bond between two like atoms of a non-metal or metalloid to those atoms.", "The values leave out spin–orbit coupling.", "The remaining notes are on the crystal's structure and ground state.", "The ground state's moments on uranium are the spins alone, without the orbital moments that spin–orbit coupling brings. The real moments on uranium, and their order, may be quite different, or they may vanish.", "In our tests on UO₂, CeO₂ and CeF₃, the gap in r²SCAN+U was about 1 to 3 eV too narrow (against the measured gaps in Chen and Kaltsoyannis, J. Phys. Chem. C 126, 11426, 2022; Lukens et al., Chemical Science, 2023; and Itoh et al., Journal of Luminescence, 2009).", "With spin–orbit coupling a gap in r²SCAN+U is usually too narrow, so it needn't be nearer the real one than the gap without.", "r²SCAN+U can choose the wrong magnetic order, or give one to a crystal that really has none."], "caution": "The crystal's structure or ground state is in some doubt; see the notes after the results.", "structure": {"cell": {"a": 10.972}, "sites": [["Cs", "8c", 0.25, 0.25, 0.25], ["Na", "4a", 0, 0, 0], ["U", "4b", 0.5, 0.5, 0.5], ["Cl", "24e", 0.2495, 0, 0]], "relaxed_in": "r²SCAN+U (U = 1 eV on uranium)", "starting_structure": "a calculated one from the Materials Project"}, "values": {"mean_charges_e": {"Cs": 0.9, "Na": 0.88, "U": 2.11, "Cl": -0.8}, "mean_basin_volumes_Å3": {"Cs": 41.3, "Na": 8.8, "U": 21.2, "Cl": 36.0}}, "ground_state": {"method": "r²SCAN+U", "program": "our DFT code", "energy_above_hull_meV_per_atom": 0, "magnetic_order": "ferromagnetic", "kind_of_order_is_decided_in_this_method": false}, "notes_on_the_results": {"notes": ["The remaining notes are on the crystal's structure and ground state.", "The magnetic order is undecided, since the lowest states are too close to rank with confidence. The spins lie 7.8 Å or more apart and hardly couple, so they would be paramagnetic at all but the lowest temperatures.", "The gap depends on the order: in r²SCAN+U and on the same k-points, another state, with opposed spins and no net moment, has a gap that is 0.11 eV wider."]}, "run_times": {"this_property": ["Our DFT code, r²SCAN+U single point with Bader charges (10 atoms, 128 k-points, spin-polarised): 24 s on 4 vCPUs (AMD EPYC)."]}}